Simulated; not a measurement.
{"material": "amorphous Al₆₁Te₃₉ oxide", "family": "optical oxide films and glasses", "design": {"base": "Al", "second": "Te", "second_percent": 39, "third": null, "third_percent": 0, "fourth": null, "fourth_percent": 0}, "nominal_atomic_percent": {"Al": 22.63, "O": 62.89, "Te": 14.47}, "method": "One cell of this glass, which learned potentials quenched from the melt and DFT then relaxed. One cell's values scatter about the glass's. Springs kept the hot anions from pairing. So fast a quench leaves more disorder than a real glass has, and the composition may really crystallise or unmix. VASP then calculated the cells in r²SCAN+rVV10 at one k-point, without spin. A cell counts as relaxed if no force is over 0.15 eV/Å. A learned potential proposes how the ions follow a strain or a field, and directions in which it slides are pinned. That can leave one cell's modulus a fifth too high. The moduli are Voigt's averages, an upper bound. Neighbours are counted within 1.32 times the cation's usual distance to its three nearest anions, and their means are over the cations. The mean bond length averages each kind of bond's median. The formation energy is from the elements' crystals and molecules, whose runs had their own cutoff and k-meshes, with no correction. The electrons' responses are plain r²SCAN's. The spectrum is of independent electrons on a finer mesh, with the empty bands raised by HSE06's shift. Tauc's line is fitted where α is 30,000 to 200,000 per cm, and no gap is given where it ends well below the cells' lowest transitions. The index is at 633 nm, from ε∞ in a finite field, with that spectrum's dispersion.", "check_against_measurements": {"summary": "Against measurements on dense films and bulk glasses of oxides and oxynitrides, this method's mean error, and its root-mean-square error in a change, were: density 1% low and 5% (45 cases); Young's modulus 18% low and 21% (29 cases); index 1% high and 3% (34 cases); dielectric constant κ 3% low and 37% (76 cases); Tauc gap 13% low and 23% (31 cases, and 1 with no value). Over amorphous materials of all sorts, they were 1% high and 2% for 50 bond lengths, and 1% high and 13% for 53 coordination numbers. No formation energy or thermal conductivity was compared.", "properties": {"density": {"bar": "met", "least_change_taken_as_resolved": "12%"}, "Young's modulus": {"bar": "missed, with an error in a change of 21% (23% among films), against a bar of 11% and 64% for predicting no change", "least_change_taken_as_resolved": "26%"}, "refractive index": {"bar": "missed, with an error in a change of 4.1% among films, against a bar of 3.5% and 19% for predicting no change", "least_change_taken_as_resolved": "7%"}, "dielectric constant κ": {"bar": "missed, with an error in a change of 37% (45% among films), against a bar of 15% and 90% for predicting no change", "least_change_taken_as_resolved": "57%"}, "Tauc gap": {"bar": "missed, with an error in a change of 23%, against a bar of 9% and 39% for predicting no change", "least_change_taken_as_resolved": "26%"}, "mean bond length": {"bar": "missed, with an error in a change of 2.7% among films, against a bar of 2% and 22% for predicting no change", "least_change_taken_as_resolved": "4%"}, "mean coordination number": {"bar": "missed, with an error in a change of 13% (15% among films), against a bar of 10% and 69% for predicting no change", "least_change_taken_as_resolved": "17%"}}}, "atoms_in_the_cell": {"Al": 22, "O": 61, "Te": 14}, "density_g_per_cm3": 4.438, "youngs_modulus_gpa": 96.066, "mean_coordination": 4.361, "mean_bond_length_angstrom": 1.856, "formation_energy_ev_per_atom": -2.297, "static_dielectric_constant": 12.524, "refractive_index": 1.912, "tauc_gap_ev": 3.72, "bulk_modulus_gpa": 70.723, "shear_modulus_gpa": 37.714, "electronic_dielectric_constant": 3.516, "hse06_gap_between_levels_at_gamma_ev": 4.124, "failures": [], "structure_from_the_learned_potential": {"cubic_cell_side_angstrom": 10.744, "positions_angstrom": {"Al": [[0.771, 1.176, 2.108], [8.751, 10.095, 3.182], [8.598, 2.218, 2.827], [8.348, 7.232, 2.722], [7.392, 4.884, 1.003], [9.636, 4.759, 2.87], [10.262, 7.675, 8.488], [2.794, 10.531, 3.137], [5.592, 9.823, 8.984], [6.373, 8.037, 4.913], [1.755, 5.095, 9.382], [10.438, 3.091, 5.526], [1.662, 4.141, 1.343], [4.342, 4.86, 10.736], [8.343, 10.169, 8.467], [3.947, 6.935, 5.418], [2.058, 1.622, 5.183], [4.538, 10.107, 5.962], [2.064, 4.57, 3.871], [0.01, 6.651, 0.74], [1.731, 2.319, 10.085], [5.32, 6.039, 2.603]], "O": [[2.605, 4.786, 7.74], [9.649, 8.643, 2.378], [9.77, 0.907, 2.334], [2.824, 3.897, 10.534], [6.887, 0.819, 8.52], [8.773, 10.586, 6.731], [5.685, 10.629, 10.654], [7.31, 6.918, 5.946], [8.193, 0.87, 4.17], [0.645, 4.72, 2.8], [10.075, 9.502, 8.632], [10.739, 7.947, 6.696], [8.624, 0.067, 10.161], [4.521, 10.487, 2.553], [3.036, 4.12, 2.486], [8.856, 6.002, 3.98], [5.067, 4.763, 9.094], [4.49, 10.531, 7.71], [9.737, 2.542, 7.132], [7.533, 8.578, 3.688], [0.834, 0.791, 9.501], [1.045, 2.494, 0.978], [10.085, 9.635, 4.485], [2.694, 7.53, 6.641], [8.795, 6.838, 8.206], [7.061, 8.993, 8.552], [5.605, 4.534, 3.504], [5.122, 7.132, 3.936], [1.67, 10.495, 1.574], [8.591, 3.789, 1.776], [5.63, 2.254, 4.769], [3.29, 0.165, 5.03], [4.83, 5.626, 6.34], [2.991, 6.375, 9.838], [3.233, 1.491, 9.475], [10.361, 7.803, 10.28], [7.368, 4.737, 7.519], [6.225, 10.41, 5.519], [1.903, 9.064, 9.773], [9.737, 4.83, 6.116], [4.629, 8.441, 9.603], [0.237, 1.262, 5.366], [4.919, 8.416, 5.892], [2.473, 1.777, 6.942], [1.982, 1.393, 3.396], [9.41, 6.179, 1.683], [7.471, 10.387, 1.861], [7.658, 5.448, 10.129], [2.649, 6.049, 4.543], [1.233, 7.489, 1.725], [0.807, 5.24, 0.187], [1.48, 3.419, 5.11], [0.784, 3.471, 9.032], [9.443, 3.267, 4.036], [6.954, 6.364, 1.976], [0.708, 6.269, 8.408], [4.398, 6.296, 1.107], [8.826, 2.669, 9.722], [5.712, 4.048, 0.921], [2.018, 9.067, 3.814], [6.877, 2.096, 2.366]], "Te": [[7.074, 1.329, 5.629], [7.049, 6.39, 8.584], [0.251, 9.849, 10.476], [7.893, 5.143, 5.554], [10.571, 10.268, 6.209], [0.541, 8.006, 3.43], [7.381, 1.47, 10.255], [9.662, 3.849, 8.48], [5.219, 2.858, 2.757], [5.834, 9.584, 1.532], [3.292, 7.932, 0.079], [1.213, 6.414, 6.502], [4.357, 4.187, 7.425], [2.549, 0.33, 8.165]]}}, "structure_relaxed_by_dft": {"cubic_cell_side_angstrom": 10.789, "positions_angstrom": {"Al": [[0.769, 1.186, 2.122], [8.739, 10.135, 3.223], [8.636, 2.222, 2.832], [8.367, 7.247, 2.717], [7.437, 4.898, 0.981], [9.676, 4.771, 2.866], [10.34, 7.703, 8.552], [2.787, 10.581, 3.145], [5.624, 9.908, 9.028], [6.378, 7.98, 4.897], [1.795, 5.108, 9.44], [10.496, 3.134, 5.522], [1.708, 4.161, 1.366], [4.385, 4.88, 10.742], [8.378, 10.202, 8.523], [3.958, 6.928, 5.442], [2.068, 1.623, 5.187], [4.552, 10.142, 5.974], [2.063, 4.61, 3.897], [0.049, 6.686, 0.787], [1.751, 2.31, 10.148], [5.343, 6.017, 2.578]], "O": [[2.64, 4.735, 7.814], [9.665, 8.677, 2.438], [9.812, 0.913, 2.366], [2.862, 3.91, 10.59], [6.834, 0.804, 8.571], [8.801, 10.726, 6.823], [5.725, 10.692, 10.728], [7.355, 6.921, 5.953], [8.189, 0.894, 4.198], [0.647, 4.727, 2.812], [10.109, 9.533, 8.71], [0.063, 7.975, 6.779], [8.63, 0.128, 10.194], [4.517, 10.486, 2.548], [3.063, 4.157, 2.528], [8.857, 5.999, 3.973], [5.113, 4.747, 9.107], [4.469, 10.535, 7.738], [9.897, 2.586, 7.157], [7.506, 8.576, 3.679], [0.839, 0.789, 9.578], [1.08, 2.513, 1.003], [9.983, 9.67, 4.581], [2.741, 7.511, 6.713], [8.854, 6.898, 8.243], [7.083, 9.036, 8.61], [5.674, 4.505, 3.458], [5.14, 7.054, 3.954], [1.679, 10.558, 1.568], [8.636, 3.803, 1.761], [5.592, 2.227, 4.694], [3.299, 0.157, 5.04], [4.83, 5.62, 6.374], [3.058, 6.401, 9.817], [3.238, 1.505, 9.479], [10.482, 7.815, 10.339], [7.443, 4.782, 7.542], [6.236, 10.517, 5.591], [1.91, 9.113, 9.808], [9.781, 4.865, 6.097], [4.656, 8.522, 9.69], [0.23, 1.274, 5.359], [4.929, 8.452, 5.835], [2.495, 1.771, 6.945], [1.982, 1.403, 3.407], [9.465, 6.205, 1.69], [7.477, 10.424, 1.905], [7.713, 5.488, 10.157], [2.626, 6.103, 4.562], [1.216, 7.526, 1.833], [0.896, 5.303, 0.227], [1.492, 3.432, 5.122], [0.786, 3.488, 9.141], [9.483, 3.283, 4.036], [6.982, 6.37, 1.957], [0.732, 6.262, 8.461], [4.421, 6.304, 1.081], [8.797, 2.701, 9.659], [5.757, 4.071, 0.887], [1.872, 9.214, 3.883], [6.921, 2.115, 2.352]], "Te": [[7.036, 1.393, 5.611], [7.128, 6.414, 8.611], [0.273, 9.893, 10.519], [7.941, 5.151, 5.567], [10.559, 10.384, 6.224], [0.489, 8.051, 3.495], [7.373, 1.504, 10.263], [9.753, 3.861, 8.516], [5.253, 2.857, 2.697], [5.856, 9.621, 1.536], [3.308, 7.94, 0.048], [1.229, 6.449, 6.563], [4.382, 4.181, 7.458], [2.558, 0.343, 8.173]]}}, "run_times": ["melt and quench on the learned potential PET-MAD-S 1.6 (with VASP's single points, to correct its pressure), 6 runs (97 atoms): 5,481 to 5,942 s each on 4 vCPUs (AMD EPYC).", "r²SCAN+rVV10 relaxation in VASP, 6 runs (97 atoms): 196 to 454 s each on 16 vCPUs (AMD EPYC, Intel Xeon).", "r²SCAN response to a field in VASP, 4 runs (97 atoms): 497 to 1,188 s each on 16 vCPUs (AMD EPYC, Intel Xeon).", "r²SCAN+rVV10 force constants in VASP, 4 runs (97 atoms): 292 to 461 s each on 16 vCPUs (AMD EPYC).", "r²SCAN+rVV10 elastic constants in VASP, 6 runs (97 atoms): 511 to 1,078 s each on 16 vCPUs (AMD EPYC, Intel Xeon).", "HSE06 levels in VASP, 4 runs (97 atoms): 82 to 166 s each on 16 vCPUs (AMD EPYC, Intel Xeon).", "r²SCAN optical spectrum in VASP, 4 runs (97 atoms): 422 to 561 s each on 16 vCPUs (AMD EPYC)."]}